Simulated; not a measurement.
{"formula": "Rh2TiSn", "space_group": "I4/mmm", "property": "relaxed structure and ground state", "method": {"name": "rVV10", "program": "VASP 6.6.1", "in_general": "The crystal is relaxed with density functional theory in VASP, a plane-wave PAW code, using rVV10, a nonlocal van der Waals functional, with spin. DFT starts from a learned potential's guess (PET-MAD or PET-OMat) where that lies near the starting structure, and from the starting structure too where the guess goes far. A few collinear magnetic orders are tried wherever a moment survives, and the relaxation keeps the starting symmetry unless such an order lowers it. All this is at 0 K, for perfectly ordered crystals, without zero-point energy, spin–orbit coupling or a Hubbard U. VASP gives the energies, forces and stresses, and our own optimiser moves the atoms and the cell, with the stress corrected for the finite cutoff."}, "structure": {"cell": {"a": 4.172, "c": 7.439}, "sites": [["Rh", "4d", 0, 0.5, 0.25], ["Ti", "2a", 0, 0, 0], ["Sn", "2b", 0, 0, 0.5]], "relaxed_in": "rVV10", "starting_structure": "a calculated one from the Open Quantum Materials Database", "before_relaxation": {"space_group": "I4/mmm", "cell": {"a": 4.146, "c": 7.364}, "sites": [["Rh", "4d", 0, 0.5, 0.25], ["Ti", "2a", 0, 0, 0], ["Sn", "2b", 0, 0, 0.5]]}}, "values": {"volume_Å3_per_atom": 16.18, "density_g_per_cm3": 9.55, "formation_energy_eV_per_atom": -0.672, "band_gap_eV": 0.0, "magnetic_order": "none"}, "notes_on_the_results": {"notes": ["Relaxed Rh₂TiSn: space group I4/mmm, 4 atoms in the primitive cell, 16.18 Å³ per atom, 9.55 g/cm³", "Neighbours: Rh has 4 Ti at 2.79 Å, 4 Sn at 2.79 Å and 4 Rh at 2.95 Å [cuboctahedron]. Ti has 8 Rh at 2.79 Å and 4 Sn at 2.95 Å [cuboctahedron]. Sn has 8 Rh at 2.79 Å and 4 Ti at 2.95 Å [cuboctahedron].", "Formation energy: −0.672 eV per atom, from fcc Rh (space group Fm-3m), hcp Ti (space group P6_3/mmc) and grey Sn (space group Fd-3m).", "Magnetism: no moments. No lower state came from starting with parallel spins.", "Band gap (rVV10): none, so it is a metal. The density of states at the Fermi level, averaged over about 0.1 eV, is 0.52 per eV per atom."]}, "run_times": {"this_calculation": ["The learned potential PET-MAD, first guess at the structure, which DFT may not use (4 atoms): 10 s on 4 vCPUs (Intel Xeon).", "VASP, rVV10 single point, 3 runs (4 atoms, light settings): from 25 s (432 k-points) to 44 s (432 k-points, spin-polarised) on 16 vCPUs, summing to 1.8 min.", "The learned potential PET-OMat, finite-difference Hessian to precondition DFT's relaxation, 2 runs (4 atoms): 8 s each on 4 vCPUs (Intel Xeon).", "VASP, rVV10 relaxation, 2 runs (4 atoms): 2.0 min (7×7×7 k-mesh, 3 steps) and 4.8 min (2,025 k-points, 4 steps) on 16 vCPUs.", "VASP, rVV10 single point with band energies (4 atoms, 800 k-points, bands at 153 k-points): 64 s on 16 vCPUs (Intel Xeon).", "Together these used 2.6 vCPU-hours."]}}